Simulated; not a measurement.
{"formula": "CsAgCu2Br4", "space_group": "I222", "property": "band gap", "method": {"name": "HSE06, without phonons or spin–orbit coupling, but for the values that name the coupling", "program": "dft", "known_error": "In our tests on 80 compounds of Cu or Ag, HSE06 missed the measured gap by 0.35 eV on average, and was usually too narrow."}, "notes": ["Coordinates of k are in the reciprocal axes of the conventional cell.", "The remaining notes are on the crystal's structure and ground state.", "r²SCAN binds monovalent Cu in halides too weakly against divalent Cu and the metal, by 0.3 to 0.5 eV for each Cu atom in our tests against measurement. So it makes the real CuCl, CuBr and CuI unstable, and halides with less Cu too stable."], "values": {"band_gap_eV": 3.33, "gap_type": "indirect", "valence_top_at": "zone-boundary point k = (0, 0, 1)", "conduction_bottom_at": "Γ", "least_direct_gap_eV": 3.91, "least_direct_gap_at": "Γ", "band_gap_with_spin_orbit_eV": 3.32}, "structure": {"cell": {"a": 6.815, "b": 8.437, "c": 8.671}, "sites": [["Cs", "2a", 0, 0, 0], ["Ag", "2c", 0, 0, 0.5], ["Cu", "4j", 0, 0.5, 0.1469], ["Br", "8k", 0.2496, 0.1738, 0.3247]], "relaxed_in": "r²SCAN+rVV10", "starting_structure": "a calculated one from the Alexandria database"}, "ground_state": {"method": "r²SCAN+rVV10", "program": "dft", "energy_above_hull_meV_per_atom": 57, "band_gap_eV": 2.19, "magnetic_order": "none"}, "notes_on_the_results": {"notes": ["The gap with spin–orbit coupling is HSE06's, less the 0.01 eV that the coupling takes from the gap in r²SCAN on this structure."]}, "run_times": {"this_property": ["HSE06 single point with band energies (8 atoms, 45 k-points, bands at 5 k-points): 10 s on 16 vCPUs (AMD EPYC).", "r²SCAN single point, 2 runs (8 atoms): 12 s (45 k-points) and 28 s (192 k-points) on 4 vCPUs (Intel Xeon).", "r²SCAN single point with band energies, 2 runs (8 atoms, 45 k-points): 11 s (bands at 8 k-points) and 32 s (bands at 51 k-points) on 4 vCPUs (Intel Xeon).", "r²SCAN+SOC single point with band energies (8 atoms, 45 k-points, with a search for the band edges over many further k-points): 16 s on 16 vCPUs (AMD EPYC).", "Together these used 12 vCPU-minutes.", "Of these, the runs added for a study of the band edges with spin–orbit coupling (methods run: r²SCAN, r²SCAN+SOC) used 9.8 vCPU-minutes.", "A calculation may also rest on runs that weren't added for it."]}}